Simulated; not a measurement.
{"formula": "ScPd6Pt", "space_group": "P4/mmm", "property": "plasma frequency and Fermi velocity", "method": {"name": "r²SCAN", "program": "The DFT code and BoltzTraP2 26.3.1", "known_error": "In our tests on 28 metals, its plasma frequencies missed the measured ones by 13% in the median and were mostly too high, most of all in the magnets Fe and FeSn, at 1.7 and 2.6 times the measured."}, "notes": ["BoltzTraP2 interpolated the bands from 2700 irreducible k-points. The sums over the Fermi surface are at 300 K, without spin–orbit coupling. The plasma frequency is Drude's, unscreened. All electrons are taken to have one mean free path λ, which isn't calculated. Correlations that make electrons heavier are left out."], "values": {"plasma_frequency_eV": 3.91, "rms_fermi_velocity_1e5_m_per_s": 2.99, "resistivity_times_mean_free_path_1e-16_ohm_m2": 11.9, "lowest_plasma_frequency_eV": 3.75, "highest_plasma_frequency_eV": 3.98, "resistivity_times_mean_free_path_along_best_axis_1e-16_ohm_m2": 11.8, "resistivity_times_mean_free_path_along_worst_axis_1e-16_ohm_m2": 12.2}, "structure": {"cell": {"a": 5.52, "c": 4.03}, "sites": [["Sc", "1a", 0, 0, 0], ["Pd", "2f", 0, 0.5, 0], ["Pd", "4k", 0.2509, 0.2509, 0.5], ["Pt", "1c", 0.5, 0.5, 0]], "relaxed_in": "r²SCAN", "starting_structure": "a calculated one from the Alexandria database"}, "ground_state": {"method": "r²SCAN", "program": "dft", "energy_above_hull_meV_per_atom": 53, "magnetic_order": "none"}, "notes_on_the_results": {"notes": ["The plasma frequency is 3.98 eV in the ab plane and 3.75 along c, with a root mean square of 3.91. On their own k-mesh, these sums have 1.00 states per eV and atom at the Fermi level.", "The resistivity times λ is 11.8 × 10⁻¹⁶ Ω m² in the ab plane and 12.2 along c, with a harmonic mean of 11.9."]}, "run_times": {"this_property": ["r²SCAN single point with band energies, 2 runs (8 atoms, 350 k-points): 20 s (bands at 70 k-points) and 30 s (bands at 168 k-points) on 4 vCPUs (Intel Xeon).", "r²SCAN single point with band energies, 9 runs (8 atoms, 350 k-points): from 7 s (bands at 320 k-points) to 35 s (bands at 900 k-points) on 16 vCPUs, summing to 2.7 min.", "BoltzTraP2, band interpolation and Boltzmann transport, 5 runs (8 atoms, 9 bands): from 7 s (70 irreducible k-points) to 76 s (2,700 irreducible k-points) on 4 vCPUs (AMD EPYC), summing to 2.0 min.", "Together these used 54 vCPU-minutes."]}}